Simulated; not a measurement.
{"formula": "Na3WO4Cl", "space_group": "P4/nmm", "property": "the band gap in LAK, TASK, mTASK or HLE17, semilocal stand-ins for a hybrid", "method": {"name": "a meta-GGA made for gaps, starting from the crystal as relaxed in r²SCAN", "program": "VASP 6.6.1", "settings": {"functional": "TASK"}, "run_in": "TASK", "in_general": "Each meta-GGA is self-consistent on the ground state's structure and magnetic order, without spin–orbit coupling. Against measured gaps, our mean signed errors for s–p semiconductors and for insulators over 4.5 eV were: TASK +0.1 and −0.5 eV, mTASK +0.4 and +0.5, LAK −0.2 and −2.4, HLE17 −0.3 and −1.7, and r²SCAN −0.6 and −2.5. All were low for oxides with empty d shells, and TASK averaged −0.7 in oxides and fluorides. VASP gives the levels, and our own scripts find the band edges. Any check in GPAW calls Libxc through a wrapper of our own for LAK and HLE17, and makes some of its PAW files afresh."}, "values": {"band_gap_in_TASK_in_eV": 6.2, "excess_of_the_least_direct_gap_over_the_band_gap_in_TASK_in_eV": 0.05}, "structure": {"origin_choice": 2, "cell": {"a": 7.466, "c": 5.31}, "sites": [["Na", "2c", 0.25, 0.25, 0.3536], ["Na", "4d", 0, 0, 0], ["W", "2b", 0.75, 0.25, 0.5], ["O", "8i", 0.25, 0.5593, 0.298], ["Cl", "2c", 0.25, 0.25, 0.8386]], "relaxed_in": "r²SCAN", "starting_structure": "a measured one from the Crystallography Open Database"}, "notes_on_the_results": {"notes": ["Band gap in TASK, by VASP, on the structure that r²SCAN gave: 6.20 eV, indirect, from Z to Γ. The least direct gap is 6.25 eV, at Γ.", "Band gap in r²SCAN itself, by our DFT code in the ground state: 5.29 eV, indirect, from Z to Γ."]}, "run_times": {"this_calculation": ["VASP, TASK ground state and band-edge search (18 atoms, 45 k-points): 4.0 min on 16 vCPUs (AMD EPYC)."]}}